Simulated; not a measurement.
{"formula": "Li5PuSe4", "space_group": "Immm", "property": "relaxed structure and formation energy", "method": {"name": "r²SCAN", "program": "dft", "known_error": "On compounds of Pa to Cm in our tests, with or without rVV10, it missed over 50 measured formation enthalpies by 0.07 to 0.08 eV per atom and 147 volumes by 2.2% on average."}, "notes": ["A learned potential took the relaxation's first steps, and DFT finished it. No distortion of lower symmetry was looked for, except any that an order of spins or orbitals brings, so the crystal may be unstable against one.", "The values with spin–orbit coupling rest on a further run, with no atom moved and the spins started along c. All the others leave it out. With Pa to Cm we haven't tested the coupling's effect on the formation energy against measurement, and it can differ much between functionals and between programs.", "The hull is built from a list of measured and predicted phases of these elements, in the same method. Most of those were relaxed by a learned potential and then loosely by DFT, which in a few left the potential's cell as it was.", "In our tests the cohesive energies of Th to Cm missed by up to 1 eV per atom.", "The density takes Pu's mass number as 244.", "A label such as Li1 counts that element's sites, in the structure's order.", "Our list of phases has no other structure of this formula, so none was compared.", "A partly filled 5f shell has several states in r²SCAN, and a calculation can end in one that is up to 0.1 eV per atom above the lowest, with another gap and another ranking of the magnetic orders.", "The moments on plutonium are the spins alone, without the orbital moment, which opposes the spin and is usually as large or larger. The real moments on plutonium, and their order, may be quite different, or they may vanish. With five 5f electrons plutonium's real moment is about 1 μB at most, and with six it is zero, so a larger spin here doesn't mean a larger real moment.", "Plutonium has no stable isotope, so this crystal is radioactive.", "With spin–orbit coupling a gap in r²SCAN is usually too narrow, so it needn't be nearer the real one than the gap without.", "r²SCAN can choose the wrong magnetic order, or give one to a crystal that really has none."], "structure": {"cell": {"a": 4.162, "b": 7.476, "c": 14.02}, "sites": [["Li", "2a", 0, 0, 0], ["Li", "8l", 0, 0.2078, 0.3201], ["Pu", "2d", 0.5, 0, 0.5], ["Se", "4h", 0, 0.2675, 0.5], ["Se", "4j", 0.5, 0, 0.2872]], "relaxed_in": "r²SCAN", "before_relaxation": {"source": "a calculated one from the Alexandria database", "space_group": "Immm", "cell": {"a": 4.149, "b": 7.44, "c": 14.104}, "sites": [["Li", "2a", 0, 0, 0], ["Li", "8l", 0, 0.207, 0.3202], ["Pu", "2d", 0.5, 0, 0.5], ["Se", "4h", 0, 0.2661, 0.5], ["Se", "4j", 0.5, 0, 0.2875]]}}, "values": {"formation_energy_eV_per_atom": -1.522, "energy_above_hull_meV_per_atom": 39, "cohesive_energy_eV_per_atom": 3.65, "band_gap_eV": 1.04, "gap_is_direct": false, "least_direct_gap_eV": 1.06, "density_g_per_cm3": 4.53, "volume_Å3_per_atom": 21.81, "magnetic_order": "antiferromagnetic", "kind_of_order_is_decided_in_this_method": true, "net_moment_μB_per_formula_unit": 0.0, "formation_energy_with_spin_orbit_eV_per_atom": -1.511, "band_gap_with_spin_orbit_eV": 0.75, "dimensions_of_bonding": 3, "is_polar": false, "nearest_neighbours_Å": {"Li–Se": 2.56, "Pu–Se": 2.89}, "neighbours": {"Li1": "4 Se at 2.71 Å [LiSe₄ square, angles 80 to 100°]", "Li2": "4 Se (1 at 2.56, 2 at 2.64 and 1 at 2.65 Å) [LiSe₄ tetrahedron, angles 104 to 115°]", "Pu": "6 Se (4 at 2.89 and 2 at 2.98 Å) [PuSe₆ octahedron]", "Se1": "4 Li (2 at 2.56 and 2 at 2.71 Å) and 2 Pu at 2.89 Å", "Se2": "6 Li (4 at 2.64 and 2 at 2.65 Å) and 1 Pu at 2.98 Å"}, "shortest_distances_of_other_pairs_Å": {"Li–Li": 2.93, "Li–Pu": 3.62}, "lowest_mixture_of_other_formulas": [{"formula": "Li2Se", "space_group": "Fm-3m", "share_of_atoms": 0.75, "formation_energy_eV_per_atom": -1.429, "structure_is_from": "the Materials Project"}, {"formula": "Pu2Se3", "space_group": "Pnma", "share_of_atoms": 0.25, "formation_energy_eV_per_atom": -1.955, "structure_is_from": "the Materials Project"}], "energy_above_that_mixture_meV_per_atom": 39}, "notes_on_the_results": {"notes": ["Through its 4 Se, Li1 shares edges with 2 Li and 2 Pu, and corners with 8 Li (Li–Se–Li 96°) and 4 Pu. Through its 4 Se, Li2 shares edges with 3 Li and 2 Pu, and corners with 12 Li (Li–Se–Li 96 to 160°) and 1 Pu. Through its 6 Se, Pu shares edges with 10 Li and 2 Pu, and corners with 8 Li.", "The formation energy is relative to bcc Li, distorted δ-Pu (not its usual form, antiferromagnetic in r²SCAN, unlike the real metal) and trigonal Se.", "Its gap is called direct or indirect in the zone of the magnetic cell, which is twice as large as the crystal's primitive cell and folds its bands. r²SCAN puts the filled 5f levels of plutonium too high and the empty ones too low, so the real gap may be much wider than r²SCAN's."]}, "run_times": {"relaxation_and_ground_state": ["The learned potential PET-OMat, first guess at the structure, which DFT may not use (10 atoms): 13 s on 4 vCPUs (AMD EPYC).", "r²SCAN single point, 6 runs (spin-polarised): from 23 s (10 atoms, 48 k-points, light settings) to 80 s (10 atoms, 192 k-points) on 4 vCPUs (Intel Xeon), summing to 4.0 min.", "r²SCAN single point, 4 runs (20 atoms, spin-polarised): from 13 s (36 k-points, light settings) to 54 s (96 k-points) on 16 vCPUs (Intel Xeon), summing to 1.8 min.", "r²SCAN relaxation (10 atoms, 96 k-points, spin-polarised, 6 steps): 63 s on 16 vCPUs (Intel Xeon).", "r²SCAN single point with band energies, 3 runs (20 atoms, spin-polarised): from 23 s (16 k-points, bands at 11 k-points) to 85 s (96 k-points, bands at 51 k-points) on 16 vCPUs (Intel Xeon), summing to 3.1 min.", "r²SCAN+SOC single point with band energies, 2 runs (20 atoms, 16 k-points): 3.1 min (bands at 11 k-points) and 22 min (with a search for the band edges over many further k-points) on 16 vCPUs (Intel Xeon).", "Together these used 8.5 vCPU-hours."]}}